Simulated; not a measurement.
{"formula": "SrCu2GeSe4", "space_group": "Ama2", "property": "point defect", "of": {"defect": "Ge on Cu's site"}, "method": {"name": "HSE06 supercell at one k-point, with the atoms held where r²SCAN left them after a search in PBEsol, and corrected for its size", "program": "VASP 6.6.1, with our DFT code for the band gap and the permittivities, and pydefect 0.10.1 for the correction"}, "notes": ["Charges from +3 to +1 were calculated, in a supercell of 48 atoms whose images lie 10.8 Å apart. There, at one mean-value k-point, away from Γ, VASP relaxed eleven defect structures with PBEsol, and then, with r²SCAN, the best at each charge that the defect held. A relaxation stops, often at its first step in the second functional, once it is predicted to gain under 4 meV more in the first or 8 meV in the second, and that gain is counted. One that runs out of steps may have up to 50 meV left. The size correction (after Kumagai and Oba) uses a static permittivity of 11.5 to 12.7 by axis.", "Only the nearest neighbours are listed, so longer bonds may be left out.", "A shallow level's depth isn't the hybrid's own, since the model takes its mass and permittivity from the study in r²SCAN.", "The remaining notes are on the crystal's structure and ground state.", "r²SCAN puts Cu's and Ag's filled d levels too high, so such a compound's gap is typically 0.6 to 1.1 eV too narrow, and can close."], "caution": "Some of these results are doubtful; see the notes after them.", "structure": {"cell": {"a": 10.763, "b": 10.816, "c": 6.57}, "sites": [["Sr", "4a", 0, 0, 0], ["Cu", "8c", 0.1301, 0.2189, 0.4054], ["Ge", "4b", 0.25, 0.3536, 0.903], ["Se", "4b", 0.25, 0.0522, 0.2451], ["Se", "4b", 0.25, 0.3934, 0.2587], ["Se", "8c", 0.0765, 0.2471, 0.7589]], "relaxed_in": "r²SCAN", "starting_structure": "a calculated one from the Materials Project"}, "values": {"host_band_gap_eV": 1.7, "stable_charges": [1, 0], "further_charges_may_be_stable": true, "transition_levels": [{"charges": "+1/0", "above_valence_band_eV": 1.65, "below_conduction_band_eV": 0.05, "kind": "shallow donor"}]}, "ground_state": {"method": "r²SCAN", "program": "our DFT code", "energy_above_hull_meV_per_atom": 12, "magnetic_order": "none"}, "notes_on_the_results": {"notes": ["VASP then ran HSE06 on two of the defect's structures and on the perfect cell, with the atoms held. Those are the states that were stable in r²SCAN or might become so, and the hybrid hasn't tested any other charge. The valence-band top is the perfect cell's highest level, moved by r²SCAN's step from its k-point to the true top, and the gap of 1.7 eV is HSE06's by our DFT code.", "As the Fermi level rises through the gap, the defect's charge goes from +1 to 0. (+1/0) is shallow: no supercell had that charge, and a hydrogen-like model with a calculated band mass of 0.54 free-electron masses binds it by roughly 0.05 eV. No negative state was found to be stable in the gap.", "Counting from the valence-band top, the study from r²SCAN's energies, in the same gap, has (+1/0) shallow, about 0.05 eV from the conduction-band bottom by a hydrogen-like model.", "At a charge of +1, it has 4 Se at 2.61 to 2.72 Å and 1 Cu at 2.65 Å, where Cu had 4 Se at 2.41 to 2.48 Å and 1 Cu at 2.58 Å, and lies 0.5 Å off the site.", "No run was made at a charge of 0, so a deeper state there isn't ruled out. No run was made at a negative charge, since the search stops where PBEsol shows no level of the defect's own for more electrons, so such a state isn't ruled out. Not every starting structure settled in the search for a distortion that traps an electron at a charge of +3, so a lower state at a charge of +2 may have been missed."], "on_the_method": {"known_error": "This sort of defect wasn't checked systematically, but donors' levels deeper than 0.1 eV were 0.3 eV from measured ones on average, and anion vacancies' 0.5 eV."}}, "run_times": {"this_property": ["Our DFT code, r²SCAN single point (16 atoms, 32 k-points): 11 s on 4 vCPUs (Intel Xeon 6975P-C).", "Our DFT code, HSE06 single point with band energies (16 atoms, 63 k-points, bands at 3 k-points): 6.8 min on 16 vCPUs (Intel Xeon).", "Our DFT code, r²SCAN single point with band energies (16 atoms, 63 k-points, bands at 4 k-points): 29 s on 4 vCPUs (Intel Xeon).", "Our DFT code, r²SCAN DFPT Γ-point phonons, permittivity and Born charges with their ground state (16 atoms, 75 k-points, 320-point k-mesh for the density and further k-points of its own for the field's response): 8.2 min on 16 vCPUs (AMD EPYC).", "pydefect, finite-size charge corrections, 15 runs: 2 to 4 s each on 4 vCPUs, summing to 42 s.", "Its runs, timed or not, include those on the perfect crystal, and the semilocal search for the defect's structures."]}}